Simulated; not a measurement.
{"formula": "TaRhIrPt", "space_group": "Pmmm", "property": "plasma frequency and Fermi velocity", "method": {"name": "r²SCAN", "program": "The DFT code and BoltzTraP2 26.3.1", "known_error": "In our tests on 28 metals, its plasma frequencies missed the measured ones by 13% in the median and were mostly too high, most of all in the magnets Fe and FeSn, at 1.7 and 2.6 times the measured."}, "notes": ["BoltzTraP2 interpolated the bands from 546 irreducible k-points. The sums over the Fermi surface are at 300 K, without spin–orbit coupling. The plasma frequency is Drude's, unscreened. All electrons are taken to have one mean free path λ, which isn't calculated. Correlations that make electrons heavier are left out."], "values": {"plasma_frequency_eV": 4.77, "rms_fermi_velocity_1e5_m_per_s": 4.58, "resistivity_times_mean_free_path_1e-16_ohm_m2": 11.1, "lowest_plasma_frequency_eV": 4.56, "highest_plasma_frequency_eV": 4.96, "resistivity_times_mean_free_path_along_best_axis_1e-16_ohm_m2": 10.0, "resistivity_times_mean_free_path_along_worst_axis_1e-16_ohm_m2": 12.2}, "structure": {"cell": {"a": 3.838, "b": 3.929, "c": 3.955}, "sites": [["Ta", "1a", 0, 0, 0], ["Rh", "1d", 0.5, 0, 0.5], ["Ir", "1f", 0.5, 0.5, 0], ["Pt", "1g", 0, 0.5, 0.5]], "relaxed_in": "r²SCAN", "starting_structure": "a calculated one from the Alexandria database"}, "ground_state": {"method": "r²SCAN", "program": "dft", "energy_above_hull_meV_per_atom": 26, "magnetic_order": "none"}, "notes_on_the_results": {"notes": ["The plasma frequency is 4.96 eV along c, 4.76 along b and 4.56 along a, with a root mean square of 4.77. On their own k-mesh, these sums have 0.62 states per eV and atom at the Fermi level.", "The resistivity times λ is 10.0 × 10⁻¹⁶ Ω m² along c, 11.2 along b and 12.2 along a, with a harmonic mean of 11.1."]}, "run_times": {"this_property": ["r²SCAN single point with band energies, 3 runs (4 atoms, 686 k-points): from 15 s (bands at 219 k-points) to 21 s (bands at 320 k-points) on 4 vCPUs (AMD EPYC), summing to 56 s.", "BoltzTraP2, band interpolation and Boltzmann transport, 2 runs (4 atoms): 11 s (7 bands, 219 irreducible k-points) and 12 s (6 bands, 546 irreducible k-points) on 4 vCPUs (Intel Xeon).", "Together these used 5.3 vCPU-minutes."]}}